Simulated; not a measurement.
{"formula": "CsMn(SeO4)2", "space_group": "C2/m", "property": "relaxed structure and formation energy", "method": {"name": "r²SCAN", "program": "dft", "known_error": "On oxides and halides in our tests, it missed measured formation enthalpies by 0.07 eV per atom and volumes by 1% on average. Its competing phases and elements may have used any of our builds. Put on one zero, their energies agreed within 0.13 meV per atom in nine of ten, but about one magnetic run in fifty ended in another state."}, "notes": ["A learned potential took the relaxation's first steps, and DFT finished it. No distortion of lower symmetry was looked for, except any that an order of spins or orbitals brings, so the crystal may be unstable against one.", "The hull is built from a list of measured and predicted phases of these elements, in the same method. Most of those were relaxed by a learned potential and then loosely by DFT, which in a few left the potential's cell as it was.", "In our tests the cohesive energies of 22 transition metals missed by 0.4 eV per atom on average, and a compound carries its elements' errors in proportion.", "A label such as O1 counts that element's sites, in the structure's order.", "Our list of phases has no other structure of this formula, so none was compared.", "Its gap is called direct or indirect in the zone of the magnetic cell, which is twice as large as the crystal's primitive cell and folds its bands.", "r²SCAN can choose the wrong magnetic order, or give one to a crystal that really has none."], "caution": "Some of these results are doubtful; see the notes after them.", "structure": {"cell": {"a": 8.845, "b": 5.344, "c": 8.699, "beta": 93.29}, "sites": [["Cs", "2a", 0, 0, 0], ["Mn", "2c", 0, 0, 0.5], ["Se", "4i", 0.3721, 0, 0.6752], ["O", "4i", 0.2402, 0, 0.5377], ["O", "4i", 0.3186, 0, 0.8499], ["O", "8j", 0.014, 0.2502, 0.3401]], "relaxed_in": "r²SCAN", "before_relaxation": {"source": "a calculated one, made by putting other elements into a structure from the Materials Project or the Crystallography Open Database and relaxing it with the learned potential PET-OMat", "space_group": "C2/m", "cell": {"a": 9.051, "b": 5.443, "c": 8.886, "beta": 92.63}, "sites": [["Cs", "2a", 0, 0, 0], ["Mn", "2c", 0, 0, 0.5], ["Se", "4i", 0.3696, 0, 0.6763], ["O", "4i", 0.2385, 0, 0.5411], ["O", "4i", 0.3182, 0, 0.8518], ["O", "8j", 0.0174, 0.2494, 0.3396]]}}, "values": {"formation_energy_eV_per_atom": -1.229, "energy_above_hull_meV_per_atom": 30, "cohesive_energy_eV_per_atom": 3.87, "band_gap_eV": 0.9, "gap_is_direct": true, "least_direct_gap_eV": 0.9, "density_g_per_cm3": 3.83, "volume_Å3_per_atom": 17.1, "magnetic_order": "antiferromagnetic", "kind_of_order_is_decided_in_this_method": true, "net_moment_μB_per_formula_unit": 0.0, "dimensions_of_bonding": 3, "is_polar": false, "nearest_neighbours_Å": {"Se–O": 1.62, "Mn–O": 1.94, "Cs–O": 3.17}, "neighbours": {"Cs": "10 O (2 at 3.17, 4 at 3.24 and 4 at 3.34 Å)", "Mn": "6 O (4 at 1.94 and 2 at 2.13 Å) [MnO₆ octahedron]", "Se": "4 O (2 at 1.62 and 2 at 1.68 Å) [SeO₄ tetrahedron, angles 105 to 117°]", "O1": "1 Se at 1.62 Å and 1 Mn at 2.13 Å (Se–O–Mn 141°)", "O2": "1 Se at 1.62 Å and 3 Cs (1 at 3.17 and 2 at 3.34 Å)", "O3": "1 Se at 1.68 Å, 1 Mn at 1.94 Å (Se–O–Mn 132°) and 1 Cs at 3.24 Å"}, "lowest_mixture_of_other_formulas": [{"formula": "Cs2Se2O7", "space_group": "C2/c", "share_of_atoms": 0.458, "formation_energy_eV_per_atom": -1.216, "structure_is_by_analogy": true}, {"formula": "Mn(SeO3)2", "space_group": "P2_1/c", "share_of_atoms": 0.375, "formation_energy_eV_per_atom": -1.199, "structure_is_from": "the Materials Project"}, {"formula": "MnO2", "space_group": "P4_2/mnm", "share_of_atoms": 0.125, "formation_energy_eV_per_atom": -2.008, "structure_is_from": "the Materials Project"}, {"formula": "O2", "space_group": "C2/m", "share_of_atoms": 0.042, "formation_energy_eV_per_atom": -0.028, "structure_is_from": "the Materials Project"}], "energy_above_that_mixture_meV_per_atom": 30}, "notes_on_the_results": {"notes": ["Through its 6 O, Mn shares corners with 6 Se. Through its 4 O, Se shares corners with 3 Mn. That count leaves out Cs.", "The formation energy is relative to bcc Cs, antiferromagnetic δ-Mn (lower in r²SCAN than its usual form), trigonal Se and O₂ molecules.", "The relaxed crystal is itself among the listed phases, one from OQMD.", "In rougher runs, whose k-points may differ, another magnetic order lies only 0.4 meV per Mn above the one that is given, and has a gap in r²SCAN that is about 0.3 eV wider.", "Without a U, the gap in r²SCAN of a compound with moments on an open d shell can be several times too narrow."]}, "run_times": {"relaxation_and_ground_state": ["The learned potential PET-OMat, first guess at the structure, which DFT may not use (12 atoms): 7 s on 4 vCPUs (Intel Xeon).", "r²SCAN single point, 6 runs (12 atoms, spin-polarised): from 15 s (60 k-points, light settings) to 19 s (72 k-points, light settings) on 4 vCPUs (Intel Xeon), summing to 1.7 min.", "r²SCAN single point, 9 runs (spin-polarised): from 6 s (24 atoms, 30 k-points, light settings) to 16 s (12 atoms, 180 k-points) on 16 vCPUs, summing to 1.7 min.", "r²SCAN relaxation (12 atoms, 96 k-points, spin-polarised, 7 steps): 22 s on 16 vCPUs (Intel Xeon).", "r²SCAN single point with band energies, 2 runs (24 atoms, 120 k-points, spin-polarised): 57 s (bands at 104 k-points) and 57 s (bands at 39 k-points) on 16 vCPUs (Intel Xeon).", "Together these used 70 vCPU-minutes."]}}